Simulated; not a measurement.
{"formula": "Na2Cr2SnSe6", "space_group": "C2/m", "property": "Mössbauer parameters", "of": {"nucleus": "119Sn"}, "method": {"name": "r²SCAN", "program": "dft", "known_error": "In our tests its isomer shifts missed 27 measured ones by 0.12 mm/s on average, and its splittings were typically a quarter off, and too large for tin(II)."}, "notes": ["The parameters are for atoms at rest. Velocities are for the γ ray of 23.87 keV. The splitting has the sign of eQVzz, for the excited level's tabulated quadrupole moment Q of −132 mb (Stone, IAEA, INDC(NDS)-0833, 2021).", "The hyperfine field rests on the calculated magnetic order, leaves out its orbital and dipolar parts, and isn't given as a value. At Sb in Pd₂MnSb it was 15% too large (Phys. Rev. C 13, OSTI 7362589).", "The isomer shift is against CaSnO₃ or SnO₂, from the density at the nucleus by a straight line that is fitted to the measured shifts of 27 sites. How well it ranks similar crystals hasn't been tested.", "Spin–orbit coupling is left out, which can move the gradients at and beside Sn. In our tests it moved some heavy elements' by next to nothing, and Bi's in Bi₂Se₃ by over half.", "The gradients are those of the magnetic state, whose order, uneven filling of the orbitals or slight distortion can give a site a gradient or an asymmetry that the structure's symmetry forbids.", "The remaining notes are on the crystal's structure and ground state.", "With spin–orbit coupling a gap in r²SCAN is usually too narrow, so it needn't be nearer the real one than the gap without.", "r²SCAN can choose the wrong magnetic order, or give one to a crystal that really has none."], "caution": "The crystal's structure or ground state is in some doubt; see the notes after the results.", "values": {"sites": {"Sn": {"isomer_shift_mm_per_s": 1.5, "quadrupole_splitting_mm_per_s": 0.39, "Vzz_1e21_V_per_m2": -4.74, "asymmetry": 0.13, "Vzz_axis": "towards a neighbouring Se", "contact_hyperfine_field_T": null}}}, "structure": {"cell": {"a": 6.502, "b": 11.361, "c": 7.313, "beta": 106.62}, "sites": [["Na", "4g", 0, 0.1621, 0], ["Cr", "4h", 0, 0.3321, 0.5], ["Sn", "2c", 0, 0, 0.5], ["Se", "4i", 0.2802, 0, 0.2935], ["Se", "8j", 0.2403, 0.1754, 0.7047]], "relaxed_in": "r²SCAN", "starting_structure": "a calculated one from the Alexandria database"}, "ground_state": {"method": "r²SCAN", "program": "dft", "energy_above_hull_meV_per_atom": 0, "magnetic_order": "antiferromagnetic"}, "notes_on_the_results": {"notes": ["At Sn the calculation gives a contact hyperfine field of zero.", "By Löwdin's projections, Sn's valence shell holds 1.27 s and 2.04 p electrons, of which the p orbital along the axis of Vzz holds 0.70 electrons, and the two across it 0.67 each on average. These counts move charge from anions to cations, so they compare only between sites with like neighbours, and to about 0.03 electron. In our tests an imbalance of under 0.2 electron followed the gradient poorly. In a few test crystals an s electron was worth about +3.6 mm/s of shift, and a p electron −0.4.", "The remaining notes are on the crystal's structure and ground state.", "The ground state's band edges weren't searched for again with spin–orbit coupling, so its gap with that may be too wide.", "Without a U, the gap in r²SCAN of a compound with moments on an open d shell can be several times too narrow."]}, "run_times": {"this_property": ["r²SCAN single point with electric field gradients (22 atoms, 80 k-points, spin-polarised): 43 s on 16 vCPUs (Intel Xeon).", "r²SCAN single point (22 atoms, 80 k-points, spin-polarised): 53 s on 16 vCPUs (AMD EPYC).", "Together these used 26 vCPU-minutes."]}}